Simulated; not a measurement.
{"formula": "BaCo2Ga5", "space_group": "Immm", "property": "magnetic moments under pressure", "method": {"name": "r²SCAN, from cells of slightly less and more volume with the shape and atoms relaxed, at 0 K", "program": "dft", "known_error": "In our tests of r²SCAN on three strongly magnetic metals, the net moment's fall with pressure was within 12% of the measured one in two of them, but three times too small in YFe₂, and in 29 crystals whose d ln m/d ln V was 1 or more, another meta-GGA found no magnetic order in half, and typically differed by a factor of two in the rest."}, "notes": ["The remaining notes are on the crystal's structure and ground state.", "r²SCAN puts the magnetic metals Cr, Fe and Co too low in energy beside many of their compounds, so one that has been made can seem unstable, most of all where that element is among its competing phases."], "caution": "The crystal's structure or ground state is in some doubt; see the notes after the results.", "structure": {"cell": {"a": 4.083, "b": 6.877, "c": 10.618}, "sites": [["Ba", "2a", 0, 0, 0], ["Co", "4j", 0.5, 0, 0.2877], ["Ga", "2d", 0.5, 0, 0.5], ["Ga", "8l", 0, 0.1906, 0.3193]], "relaxed_in": "r²SCAN", "starting_structure": "a calculated one from the Alexandria database"}, "values": {"log_moment_slope_with_log_volume": 10.1, "hydrostatic_bulk_modulus_GPa": 56.8}, "ground_state": {"method": "r²SCAN", "program": "dft", "energy_above_hull_meV_per_atom": 74, "magnetic_order": "antiferromagnetic", "kind_of_order_is_decided_in_this_method": false}, "notes_on_the_results": {"notes": ["With 2% less and more volume (steps of 0.02 in ln V), and the shape and atoms relaxed, in the same magnetic order, the pressure changes by +1.19 and −1.08 GPa, which is a bulk modulus of 56.8 GPa. Each 1% of volume changes a by 0.31%, b by 0.16% and c by 0.53%.", "The integral of the spin density's size, which is 0.14 μB per atom, changes by −20.39% when squeezed and by +20.07% when stretched, so d ln m/d ln V is 10.11.", "The remaining notes are on the crystal's structure and ground state.", "The magnetic order is undecided, since the lowest states are too close to rank with confidence. Only some starts reach its moments, and DFT often gives such a metal moments that the real one lacks, so this one's may not be real."]}, "run_times": {"this_property": ["r²SCAN relaxation in a fixed cell, 6 runs (16 atoms, 288 k-points, spin-polarised): from 41 s (2 steps) to 77 s (4 steps) on 16 vCPUs (AMD EPYC), summing to 5.9 min."]}}